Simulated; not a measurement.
{"formula": "LaBiCu2O2Te2", "space_group": "P4mm", "property": "phonon spectrum", "method": {"name": "harmonic phonons by finite displacements in r²SCAN", "program": "Our DFT code for the forces and phonopy 4.13 for the interpolation, with our own scripts for the force constants and sums", "known_error": "In our tests of r²SCAN, 11 of 136 crystals with a measured structure had an imaginary mode, and in 7 crystals whose lowest mode was at 20i to 73i cm⁻¹, VASP's lay within 9 cm⁻¹ of it."}, "notes": ["The force constants are from frozen waves at 6 distinct wavevectors, on a superlattice that is at least 8 Å across. The softest waves were calculated again with more k-points.", "The zone's boundary is listed only where a wave doubles the cell.", "A negative frequency is an imaginary one.", "The vibrations are calculated without spin–orbit coupling, which can shift them with such heavy atoms.", "The remaining notes are on the crystal's structure and ground state.", "r²SCAN puts Cu's and Ag's filled d levels too high, so such a compound's gap is typically 0.6 to 1.1 eV too narrow, and can close.", "With spin–orbit coupling a gap in r²SCAN is usually too narrow, so it needn't be nearer the real one than the gap without."], "caution": "Some of these results are doubtful; see the notes after them.", "structure": {"cell": {"a": 4.113, "c": 9.483}, "sites": [["La", "1a", 0, 0, 0], ["Bi", "1b", 0.5, 0.5, 0.2513], ["Cu", "2c", 0.5, 0, 0.6305], ["O", "2c", 0.5, 0, 0.1307], ["Te", "1a", 0, 0, 0.4556], ["Te", "1b", 0.5, 0.5, 0.8058]], "relaxed_in": "r²SCAN", "starting_structure": "a calculated one from the Open Quantum Materials Database"}, "values": {"has_imaginary_modes": true, "most_imaginary_frequency_cm-1": -21, "most_imaginary_at": "Z", "highest_frequency_cm-1": 500, "optical_frequencies_at_gamma_cm-1": [12, 12, 32, 32, 72, 84, 84, 112, 119, 119, 135, 135, 136, 146, 160, 230, 230, 316, 394, 396, 396], "frequencies_at_zone_boundary_cm-1": {"Z": [-21, -21, 24, 24, 45, 45, 53, 58, 83, 83, 112, 115, 115, 137, 137, 137, 157, 166, 231, 231, 316, 396, 396, 470], "R": [21, 26, 47, 54, 55, 60, 68, 82, 90, 100, 122, 127, 139, 140, 146, 151, 153, 169, 274, 303, 322, 330, 373, 441], "X": [25, 26, 46, 47, 52, 69, 69, 81, 90, 100, 122, 127, 135, 142, 146, 147, 159, 169, 276, 304, 323, 326, 373, 439], "A": [35, 36, 60, 60, 80, 80, 85, 95, 99, 105, 133, 133, 149, 150, 152, 152, 178, 178, 223, 276, 276, 286, 373, 498], "M": [37, 38, 61, 61, 80, 80, 84, 95, 99, 106, 133, 133, 149, 149, 151, 151, 178, 178, 223, 276, 276, 286, 380, 500]}, "dispersion_cm-1": {"(ζ, 0, 0)": {"ζ = 0": [0, 0, 0, 12, 12, 32, 32, 72, 84, 84, 112, 119, 119, 135, 135, 136, 146, 160, 230, 230, 316, 394, 396, 396], "ζ = 1/8*": [-19, 16, 19, 33, 38, 40, 47, 68, 86, 95, 109, 119, 128, 134, 136, 138, 147, 157, 235, 244, 313, 384, 394, 405], "ζ = 1/4*": [18, 21, 27, 39, 52, 54, 65, 73, 92, 96, 120, 126, 133, 137, 140, 144, 150, 154, 251, 276, 307, 363, 387, 419], "ζ = 3/8*": [23, 28, 41, 44, 52, 57, 76, 80, 93, 98, 121, 130, 135, 139, 144, 147, 156, 163, 268, 299, 313, 339, 378, 433], "ζ = 1/2": [25, 26, 46, 47, 52, 69, 69, 81, 90, 100, 122, 127, 135, 142, 146, 147, 159, 169, 276, 304, 323, 326, 373, 439]}, "(ζ, ζ, 0)": {"ζ = 0": [0, 0, 0, 12, 12, 32, 32, 72, 84, 84, 112, 119, 119, 135, 135, 136, 146, 160, 230, 230, 316, 394, 396, 396], "ζ = 1/8*": [-26, 28, 36, 36, 46, 50, 51, 67, 94, 100, 109, 123, 129, 136, 137, 139, 147, 155, 233, 262, 309, 377, 386, 415], "ζ = 1/4*": [13, 46, 50, 51, 52, 54, 74, 84, 95, 121, 122, 131, 136, 143, 146, 148, 149, 153, 238, 291, 322, 340, 356, 453], "ζ = 3/8*": [39, 41, 58, 60, 60, 71, 88, 90, 96, 113, 131, 132, 148, 148, 148, 151, 168, 170, 233, 275, 295, 314, 367, 487], "ζ = 1/2": [37, 38, 61, 61, 80, 80, 84, 95, 99, 106, 133, 133, 149, 149, 151, 151, 178, 178, 223, 276, 276, 286, 380, 500]}, "(0, 0, ζ)": {"ζ = 0": [0, 0, 0, 12, 12, 32, 32, 72, 84, 84, 112, 119, 119, 135, 135, 136, 146, 160, 230, 230, 316, 394, 396, 396], "ζ = 1/8*": [-11, -11, 16, 17, 17, 34, 34, 72, 84, 84, 112, 119, 119, 135, 135, 135, 149, 159, 230, 230, 316, 396, 396, 407], "ζ = 1/4*": [-17, -17, 21, 21, 32, 39, 39, 70, 84, 84, 112, 117, 117, 135, 136, 136, 154, 159, 231, 231, 316, 396, 396, 434], "ζ = 3/8*": [-20, -20, 24, 24, 43, 43, 45, 64, 83, 83, 112, 115, 115, 136, 136, 136, 156, 164, 231, 231, 316, 396, 396, 460], "ζ = 1/2": [-21, -21, 24, 24, 45, 45, 53, 58, 83, 83, 112, 115, 115, 137, 137, 137, 157, 166, 231, 231, 316, 396, 396, 470]}}, "density_of_states": {"bin_width_cm-1": 25, "percent_of_modes": [2, 12, 13, 11, 7, 20, 9, 0, 0, 3, 2, 4, 4, 3, 3, 2, 1, 2, 1, 1], "percent_imaginary": 0.9}, "mean_frequency_cm-1": null, "zero_point_energy_meV_per_atom": null, "vibrational_entropy_J_per_K_mol_atoms": null, "isochoric_heat_capacity_J_per_K_mol_atoms": null}, "ground_state": {"method": "r²SCAN", "program": "our DFT code", "energy_above_hull_meV_per_atom": 60, "magnetic_order": "none"}, "notes_on_the_results": {"notes": ["With so small a gap the electrons are smeared by 0.15 eV, as a metal's are, which can put some of them across it.", "The band gap in r²SCAN is too small for Born charges, so the LO–TO splitting is left out near Γ, and the top of each band of modes may be too low. So may the highest frequency, and any gap between the bands may be too wide or not be real.", "There are imaginary modes at 1 of the 6 wavevectors that were calculated. The lowest calculated mode is 21i cm⁻¹ at Z. It has 59% of its kinetic energy on Bi, 14% on Te, 13% on Cu and 12% on La, and moves the atoms mostly perpendicular to c. Bi moves furthest. So the crystal would probably distort at 0 K, unless zero-point motion prevents it. Heat can make such a structure stable, which harmonic phonons can't show.", "The sums over the modes don't count as values, since they need every mode to be real. With every imaginary mode, which is 1.0% of all, taken as a real one of the same size, the sums over the zone give a mean frequency of 157 cm⁻¹, a zero-point energy of 29.2 meV per atom, and at 298 K an entropy of 39.8 and a heat capacity of 23.3 J/(K·mol of atoms). The lowest gap in the spectrum runs from 178 to 223 cm⁻¹.", "The dispersion's lines are in the reciprocal axes of the conventional cell, and run from Γ up to the wave that doubles the primitive cell. A point with * is interpolated, which is least sure for the lowest branches, and can make a real mode imaginary. On a superlattice under 10 Å across, a low mode with * can be off by half or more, as one was in our test of HfVGe. A mode with * that lies below the lowest calculated one may be the interpolation's own error. Without the LO–TO splitting, its longitudinal modes may be too low at ζ = 0, and any interpolated point is less sure."]}, "run_times": {"this_property": ["Our DFT code, r²SCAN single point, 2 runs (8 atoms): 26 s (576 k-points) and 51 s (1,536 k-points) on 4 vCPUs (AMD EPYC).", "Our DFT code, r²SCAN single point, 56 runs: from 21 s (8 atoms, 576 k-points) to 3.1 min (16 atoms, 768 k-points) on 16 vCPUs, summing to 68 min.", "phonopy, phonon spectrum and thermal properties from given force constants (8 atoms): 2 s on 4 vCPUs (AMD EPYC).", "phonopy, phonon density of states from given force constants (8 atoms): 2 s on 4 vCPUs (AMD EPYC).", "phonopy, phonon dispersion from given force constants (8 atoms): 1 s on 4 vCPUs (AMD EPYC).", "Together these used 18 vCPU-hours."]}}